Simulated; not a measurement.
{"formula": "Na3CeZr2Te6", "space_group": "C2/m", "property": "band gap", "method": {"name": "HSE06, without phonons or spin–orbit coupling", "program": "dft", "known_error": "In our tests HSE06 left no gap in two magnets that are measured to have one of about 1 eV or more."}, "notes": ["The calculation keeps the crystal's symmetry, so it could miss a gap that needs orbitals or charges to order, or atoms to pair.", "The remaining notes are on the crystal's structure and ground state.", "r²SCAN leaves the 4f electron of trivalent Ce at the Fermi level, which can make an insulator a metal. A partly filled 4f shell has several states in r²SCAN, and a calculation can end in one that is up to 0.1 eV per atom above the lowest.", "r²SCAN+rVV10 can give a metal moments that are too large, or that the real one lacks, and can choose the wrong order."], "caution": "Some of these results are doubtful; see the notes after them.", "structure": {"cell": {"a": 7.438, "b": 12.71, "c": 7.929, "beta": 107.82}, "sites": [["Na", "2a", 0, 0, 0], ["Na", "4g", 0, 0.3376, 0], ["Ce", "2d", 0, 0.5, 0.5], ["Zr", "4h", 0, 0.1601, 0.5], ["Te", "4i", 0.23, 0, 0.7381], ["Te", "8j", 0.2463, 0.1768, 0.2693]], "relaxed_in": "r²SCAN+rVV10", "starting_structure": "a calculated one from the Alexandria database"}, "values": {"band_gap_eV": 0.0}, "ground_state": {"method": "r²SCAN+rVV10", "program": "dft", "energy_above_hull_meV_per_atom": 41, "band_gap_eV": 0.0, "band_gap_with_spin_orbit_eV": 0.0, "magnetic_order": "ferromagnetic"}, "notes_on_the_results": {"notes": ["It isn't counted as a half-metal in HSE06: the minority spin has a gap of 1.23 eV, but the Fermi level lies at or beyond its upper edge.", "HSE06's state is the lower of two that were found with the d or f orbitals filled differently, by 2 meV per atom."]}, "run_times": {"this_property": ["HSE06 single point with band energies (12 atoms, 45 k-points, bands at 12 k-points, spin-polarised): 64 min on 16 vCPUs (Intel Xeon).", "HSE06 single point with band energies (12 atoms, 45 k-points, bands at 12 k-points, spin-polarised): 12 min on 32 vCPUs (Intel Xeon).", "PBEsol+U single point, 2 runs (12 atoms, 8 k-points, spin-polarised): 31 s to 6.0 min each on 4 vCPUs (Intel Xeon).", "PBEsol+U search for the lowest filling of the orbitals (12 atoms, 8 k-points, spin-polarised, light settings): 54 s on 4 vCPUs (Intel Xeon).", "Together these used 24 vCPU-hours."]}}